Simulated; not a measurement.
{"formula": "Cs2CuCrS4", "space_group": "C2/c", "property": "effective masses", "method": {"name": "r²SCAN+rVV10 without spin–orbit coupling or phonons, as the bare bands' conductivity masses, averaged over each edge's carriers at 300 K", "program": "The DFT code and BoltzTraP2 26.3.1"}, "notes": ["A carrier's mass is the harmonic mean over directions.", "The distance to the next band is the least at one k-point, among the states within 0.1 eV of the edge.", "The masses are averaged over magnetic domains.", "The moments are held in their order, which a real crystal may have lost at 300 K. Another order, even of nearly the same energy, can halve or double a heavy mass.", "Values are capped at 50 mₑ. A heavier mass is only rough, and the interpolation's noise can make it far too light.", "The remaining notes are on the crystal's structure and ground state.", "r²SCAN+rVV10 can choose the wrong magnetic order, or give one to a crystal that really has none."], "caution": "Some of these results are doubtful; see the notes after them.", "structure": {"cell": {"a": 14.192, "b": 5.305, "c": 13.302, "beta": 118.12}, "sites": [["Cs", "8f", 0.1747, 0.2353, 0.0952], ["Cu", "4e", 0, 0.9982, 0.25], ["Cr", "4e", 0, 0.4977, 0.25], ["S", "8f", 0.0613, 0.2699, 0.6618], ["S", "8f", 0.1277, 0.268, 0.3702]], "relaxed_in": "r²SCAN+rVV10", "starting_structure": "a calculated one from the Alexandria database"}, "values": {"electron_mass_mₑ": 13, "electron_masses_by_direction_mₑ": {"along b": 7.4, "at 3° from a": 12, "at 3° from the normal to the ab plane": "over 50"}, "electron_density_of_states_mass_mₑ": 9.4, "effective_density_of_conduction_states_at_300_K_per_cm3": 7.2e+20, "distance_to_the_next_conduction_band_of_its_spin_eV": 0.0, "hole_mass_mₑ": 4.0, "hole_masses_by_direction_mₑ": {"at 11° from [101]": 2.0, "at 7° from [10−1]": 5.5, "along b": 14}, "hole_density_of_states_mass_mₑ": 4.2, "effective_density_of_valence_states_at_300_K_per_cm3": 2.1e+20, "distance_to_the_next_valence_band_of_its_spin_eV": 0.06}, "ground_state": {"method": "r²SCAN+rVV10", "program": "dft", "energy_above_hull_meV_per_atom": 7, "magnetic_order": "antiferromagnetic"}, "notes_on_the_results": {"notes": ["Electrons: 7.40 mₑ along b, 12.5 at 3° from a and 76 at 3° from the normal to the ab plane, with a harmonic mean of 13.1. Their density-of-states mass, with all bands and valleys, is 9.36 mₑ. At the edge's own wavevector, the next band of its spin lies 0.04 eV higher. Among the states within 0.1 eV of the edge, that vertical distance falls to zero.", "The gap of these bands, 0.28 eV, is well under HSE06's, 1.40, but HSE06 can overstate the gaps of such compounds, so either may be the nearer.", "The real crystal may be a metal, without these band edges.", "The magnetic cell is twice as large as the crystal's primitive cell. That folds the bands, so the next band can be the same one, brought from another wavevector.", "The remaining notes are on the crystal's structure and ground state.", "The crystal's relaxation began in space group Fddd with 16 atoms in the primitive cell, and didn't keep that symmetry.", "Against the structure on which the magnetic orders were first compared, the lowest one's relaxation strains the crystal by up to 4.6% and shifts atoms by up to 0.78 Å.", "Calculated moments can open a gap as narrow as this crystal's in one that is really a metal, as r²SCAN's do in TaSe₂, though a real gap may also be wider."], "on_the_method": {"known_error": "We have no test on magnets or on bands as narrow as its electrons' and holes', whose masses depend strongly on the functional, and whose real carriers often hop as small polarons."}}, "run_times": {"this_property": ["r²SCAN+rVV10 single point with band energies, 7 runs (32 atoms, 180 k-points, spin-polarised): from 98 s (bands at 37 k-points) to 7.9 min (bands at 160 k-points) on 16 vCPUs, summing to 28 min.", "BoltzTraP2, band interpolation and Boltzmann transport (32 atoms, 12 bands, 292 irreducible k-points): 4 s on 4 vCPUs (AMD EPYC).", "Together these used 7.4 vCPU-hours."]}}